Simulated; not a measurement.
{"formula": "Ag4TeS", "space_group": "Imma", "property": "electric field gradients and quadrupole couplings", "method": {"name": "r²SCAN", "program": "dft", "known_error": "In our tests on 74 crystals, 83 quadrupole couplings of various elements lay typically 10% from the measured ones, and within 25% four times in five, though small ones can be far off."}, "notes": ["The gradients are for atoms at rest. Vzz is the tensor's principal value of largest size. A coupling is the size of eQVzz/h, for the isotope's tabulated quadrupole moment Q (Stone, IAEA, INDC(NDS)-0833, 2021). A site's number counts its element's sites in the structure's order.", "Spin–orbit coupling is left out, which can move the gradients at and beside Te. In our tests it moved some heavy elements' by next to nothing, and Bi's in Bi₂Se₃ by over half.", "The remaining notes are on the crystal's structure and ground state.", "r²SCAN puts Cu's and Ag's filled d levels too high, so such a compound's gap is typically 0.6 to 1.1 eV too narrow, and can close."], "caution": "Some of these results are doubtful; see the notes after them.", "structure": {"cell": {"a": 6.335, "b": 6.827, "c": 12.325}, "sites": [["Ag", "8f", 0.2357, 0, 0], ["Ag", "8g", 0.25, 0.0371, 0.25], ["Te", "4e", 0, 0.25, 0.6309], ["S", "4e", 0, 0.25, 0.1199]], "relaxed_in": "r²SCAN", "starting_structure": "a calculated one from the Alexandria database"}, "values": {"sites": {"Ag1": {"Vzz_1e21_V_per_m2": -1.08, "asymmetry": 0.14}, "Ag2": {"Vzz_1e21_V_per_m2": 2.65, "asymmetry": 0.2}, "Te": {"Vzz_1e21_V_per_m2": 13.3, "asymmetry": 0.55}, "S": {"Vzz_1e21_V_per_m2": 0.64, "asymmetry": 0.69, "Vzz_axis": "along b", "isotope": "33S", "quadrupole_coupling_size_MHz": 1.08, "highest_NQR_line_MHz": 0.581}}}, "ground_state": {"method": "r²SCAN", "program": "dft", "energy_above_hull_meV_per_atom": 53, "magnetic_order": "none"}, "notes_on_the_results": {"notes": ["By Löwdin's projections, S's p orbital along the axis of Vzz holds 1.66 electrons, and the two across it 1.67 each on average. These counts move charge from anions to cations, so they compare only between sites with like neighbours, and to about 0.03 electron. In our tests an imbalance of under 0.2 electron followed the gradient poorly.", "At Ag1, Ag2 and Te, a coarser mesh of k-points may change the gradient by up to a quarter, or by 0.04 × 10²¹ V/m² where it is small."]}, "run_times": {"this_property": ["r²SCAN single point with electric field gradients (12 atoms, 720 k-points): 19 s on 16 vCPUs (AMD EPYC).", "r²SCAN single point with electric field gradients (12 atoms, 320 k-points): 38 s on 4 vCPUs (AMD EPYC).", "r²SCAN single point (12 atoms, 320 k-points): 51 s on 4 vCPUs (AMD EPYC).", "Together these used 11 vCPU-minutes."]}}